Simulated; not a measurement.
{"formula": "AgCuSb2Se4", "space_group": "C2", "property": "lattice thermal conductivity", "of": {"temperature_K": 300}, "method": {"name": "the phonons' Boltzmann equation with three-phonon, four-phonon and isotope scattering but none by electrons, and wave-like tunnelling between branches, on forces from r²SCAN+rVV10", "program": "The DFT code, phono3py 4.13 and FourPhonon 1.3, with our own scripts for the force constants", "known_error": "In our test of r²SCAN near 300 K on 7 crystals with such strongly damped phonons, it was typically a factor of 1.4 from the measured value, and mostly too low. None of those was a metal or a magnet, or held hydrogen."}, "notes": ["Ag and Cu are ordered here on sites with like surroundings, over which a real sample may mix them at random. The conductivity is the ordered model's. Scattering by disorder is left out, so the disordered alloy's may be several times lower, above all where it mixes unlike masses.", "The conductivity is a mean over directions, for the perfect lattice as it is at 0 K, whether or not that survives to this temperature.", "The force constants were fitted to the forces in 178 randomly displaced supercells, without the long-range forces of Born charges, which need a gap.", "The strongest bonds set the cubic forces' share, which says little of a loosely held atom.", "The carriers' medians are weighted by the heat that each mode carries, and that of the free path needn't be the product of the other two. These medians follow whichever modes still carry the heat, so more scattering can raise them.", "Branches are counted from the lowest at each wavevector.", "The phonons' mesh has 1,350 wavevectors, and a listed mode's share of the heat is that of all its equivalent wavevectors together. The modes nearest Γ also stand for the longer waves that the mesh misses, so their shares, and those of the lowest frequencies, depend on the mesh.", "Tunnelling between branches is in the conductivity, and is left out of the shares of the heat and of the medians.", "An element's sites are numbered in the order in which the structure lists them.", "The heat capacity and the diffusivity too are the vibrations' alone.", "The supercells' electrons are smeared by 0.2 eV, which weakens any anomaly that comes from the Fermi surface.", "Wavevectors q are in the reciprocal axes of the conventional cell.", "The values leave out spin–orbit coupling.", "The remaining notes are on the crystal's structure and ground state.", "r²SCAN+rVV10 puts Cu's and Ag's filled d levels too high, so such a compound's gap is typically 0.6 to 1.1 eV too narrow, and can close."], "caution": "Some of these results are doubtful; see the notes after them.", "values": {"conductivity_W_per_m_K": 0.71, "conductivity_by_axis_W_per_m_K": {"a": 0.72, "b": 0.52, "c": 0.86}, "principal_conductivities_W_per_m_K": [0.52, 0.72, 0.88], "isotopically_pure_conductivity_W_per_m_K": 0.71, "conductivity_in_100_nm_grains_W_per_m_K": 0.62, "conductivity_by_axis_within_one_100_nm_grain_W_per_m_K": {"a": 0.63, "b": 0.46, "c": 0.77}, "frequency_below_which_heat_is_carried_in_100_nm_grains_cm-1": {"50%": 27, "90%": 97}, "percent_of_heat_by_the_lowest_three_branches_in_100_nm_grains": 73, "lattice_thermal_diffusivity_mm2_per_s": 0.43, "isochoric_heat_capacity_MJ_per_m3_K": 1.64, "heat_carriers": {"median_free_path_nm": 11, "median_speed_km_per_s": 1.4, "median_lifetime_ps": 6.5, "percent_of_heat_capacity_that_carries_half_the_heat": 0.81}, "frequency_below_which_heat_is_carried_cm-1": {"50%": 24, "90%": 83}, "percent_of_heat_by_frequency_cm-1": {"0 to 20": 36, "20 to 40": 40, "40 to 60": 9, "60 to 80": 5, "80 to 100": 2, "100 to 120": 2, "120 to 140": 2, "over 140": 4}, "percent_of_heat_by_branch": {"1": 29, "2": 31, "3": 17, "4": 2, "5": 2, "6": 2, "7 to 24": 16}, "modes_that_carry_the_most_heat": [{"branch": 3, "at": "q = (1/5, 0, 0)", "equivalent_wavevectors": 2, "frequency_cm-1": 18, "speed_km_per_s": 3.3, "lifetime_ps": 17, "percent_of_heat": 2.1}, {"branch": 2, "at": "q = (0, 1/15, 1/9)", "equivalent_wavevectors": 4, "frequency_cm-1": 14, "speed_km_per_s": 1.9, "lifetime_ps": 27, "percent_of_heat": 2.0}, {"branch": 1, "at": "q = (1/5, 0, 0)", "equivalent_wavevectors": 2, "frequency_cm-1": 9, "speed_km_per_s": 1.8, "lifetime_ps": 51, "percent_of_heat": 1.9}, {"branch": 2, "at": "q = (0, 1/15, 0)", "equivalent_wavevectors": 2, "frequency_cm-1": 10, "speed_km_per_s": 1.9, "lifetime_ps": 50, "percent_of_heat": 1.9}, {"branch": 1, "at": "q = (0, 0, 1/9)", "equivalent_wavevectors": 2, "frequency_cm-1": 9, "speed_km_per_s": 1.7, "lifetime_ps": 52, "percent_of_heat": 1.8}, {"branch": 3, "at": "q = (1/5, 1/15, 0)", "equivalent_wavevectors": 4, "frequency_cm-1": 24, "speed_km_per_s": 3.2, "lifetime_ps": 9.2, "percent_of_heat": 1.8}, {"branch": 2, "at": "q = (1/5, 0, 0)", "equivalent_wavevectors": 2, "frequency_cm-1": 11, "speed_km_per_s": 1.8, "lifetime_ps": 45, "percent_of_heat": 1.6}, {"branch": 2, "at": "q = (0, 0, 1/9)", "equivalent_wavevectors": 2, "frequency_cm-1": 10, "speed_km_per_s": 1.6, "lifetime_ps": 51, "percent_of_heat": 1.6}], "heat_capacity_weighted_anharmonic_linewidth_percent_of_frequency": 6.6, "cubic_forces_at_classical_thermal_displacements_percent_of_harmonic": 26, "four_phonon_percent_of_heat_carrying_phonons_scattering": 14, "tunnelling_percent_of_conductivity": 30}, "structure": {"cell": {"a": 13.141, "b": 4.528, "c": 6.884, "beta": 106.73}, "sites": [["Ag", "2a", 0, 0, 0], ["Cu", "2b", 0, 0.4859, 0.5], ["Sb", "4c", 0.2495, 0.867, 0.7446], ["Se", "4c", 0.1197, 0.7559, 0.3542], ["Se", "4c", 0.119, 0.2735, 0.8095]], "relaxed_in": "r²SCAN+rVV10", "starting_structure": "a calculated one from the Alexandria database"}, "ground_state": {"method": "r²SCAN+rVV10", "program": "dft", "energy_above_hull_meV_per_atom": 45, "magnetic_order": "none"}, "notes_on_the_results": {"notes": ["The direction of the lowest principal value lies along b.", "In r²SCAN+rVV10 the crystal has no gap, or one of under 0.1 eV. Heat that electrons carry, which is most of a good metal's, is left out, and so is their scattering of phonons. In our test, InAs, InSb and black phosphorus, whose calculated gaps are under 0.1 eV, came within 13% of their measured conductivities. Cu, TiC and θ-TaN came within 15% of the lattice's part in published calculations that have that scattering, but W was 4 times as high. Al was about 2 to 3.5 times as high as published even without it. TiN, HfN, TaC and NbC, which were checked for their high values, were 4 to 9 times as high as published lattice parts.", "The conductivity would be 12% higher without four-phonon scattering, and unchanged in the relaxation-time approximation.", "Our own correction for the longest sound waves, which phono3py's mesh samples poorly, gives 9% of the conductivity.", "The grains' walls are taken to scatter every phonon. The conductivity in grains includes 0.21 W/(m K) of tunnelling, which was calculated again with the walls' scattering added to the modes' widths. The values by axis within one grain include tunnelling.", "Tunnelling isn't calculated again for the mean values without four-phonon scattering and with one isotope of each element, but is held at 0.21 W/(m K).", "By the fitted force constants, the lowest optical mode at Γ is 44 cm⁻¹, moving the atoms mostly along b, with 70% of its kinetic energy on Ag, 19% on Sb and 11% on Se; and the lowest mode of the waves that double the cell, at the zone-boundary point q = (1, 0, 0), is 27 cm⁻¹, with 42% of its kinetic energy on Ag, 34% on Sb and 20% on Se (10% on Se2). Under 40 cm⁻¹ the fit can be off by tens of cm⁻¹, and can hide a weak instability. A mode can be low because its atoms are heavy, so these shares needn't show which atom is held most loosely.", "At 300 K its phonons are strongly damped. Heat then also shifts their frequencies, which is left out, and can change the value by a third or more.", "A separate calculation of its harmonic spectrum, by frozen waves, found no imaginary mode at its own wavevectors."]}, "run_times": {"this_property": ["Drawing of randomly displaced supercells: 2 s on 4 vCPUs (AMD EPYC).", "r²SCAN+rVV10 single point, 182 runs: from 11 s (24 atoms, 36 k-points) to 1.8 min (40 atoms, 50 k-points) on 16 vCPUs, summing to 2.0 h.", "phono3py and FourPhonon, phonon Boltzmann transport with three-phonon scattering and randomly sampled four-phonon processes, after a fit of force constants to given forces (8 atoms, 1,350 three-phonon q-points): 6.0 min on 16 vCPUs (Intel Xeon).", "Together these used 34 vCPU-hours."]}}